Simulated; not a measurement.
{"formula": "CsAlP2Se4S3", "space_group": "C2", "property": "spin–orbit splittings at the band edges", "method": {"name": "r²SCAN with spin–orbit coupling", "program": "dft", "known_error": "In our tests on 11 semiconductors with no atom heavier than tellurium, r²SCAN's split-off energies were typically 5% under the measured ones (in Carrier and Wei, arXiv:cond-mat/0403409), while its gaps are usually too narrow, and its spin splittings have had only one test against measurement (Sakano et al., arXiv:1205.3005)."}, "notes": ["The bands, and so the gap, were made self-consistent with spin–orbit coupling, with no atom moved.", "Coordinates of k are in the reciprocal axes of the conventional cell.", "The remaining notes are on the crystal's structure and ground state.", "The gap in r²SCAN+rVV10 is typically 20 to 30% too narrow, by our tests."], "structure": {"cell": {"a": 8.774, "b": 9.972, "c": 6.819, "beta": 97.59}, "sites": [["Cs", "2a", 0, 0, 0], ["Al", "2b", 0, 0.5452, 0.5], ["P", "4c", 0.1984, 0.1932, 0.5709], ["Se", "4c", 0.1393, 0.3689, 0.735], ["Se", "4c", 0.1833, 0.7199, 0.6877], ["S", "2b", 0, 0.067, 0.5], ["S", "4c", 0.1645, 0.5687, 0.2471]], "relaxed_in": "r²SCAN+rVV10", "starting_structure": "a calculated one from the Open Quantum Materials Database"}, "values": {"r²SCAN_gap_without_the_coupling_eV": 2.36, "r²SCAN_gap_with_the_coupling_eV": 2.33, "valence_top_at": "near k = (0.04, 0, −0.02)", "conduction_bottom_at": "near k = (0.08, 0, −0.21)", "valence_spin_splitting_meV": 8, "valence_spin_splitting_coefficient_α_eV_Å": 0.13, "conduction_spin_splitting_meV": 25, "conduction_spin_splitting_coefficient_α_eV_Å": 0.09}, "ground_state": {"method": "r²SCAN+rVV10", "program": "dft", "energy_above_hull_meV_per_atom": 5, "magnetic_order": "none"}, "notes_on_the_results": {"notes": ["Without the coupling, neither edge is a threefold level that lies clear of the other bands, so no split-off energy is given.", "Spins at the valence edge: the band's two branches lie 8.3 meV apart. The edge lies 0.034 Å⁻¹ from Γ, where time reversal makes them meet, and 1.9 meV higher than the band there. Near Γ they part by 2αk, with a linear coefficient α of 0.13 eV Å along [3 0 −2], 0.07 along [0 1 0], and next to nothing at right angles to both. The spins mix Rashba's pattern with Dresselhaus's. Their component along any one axis makes up at most 75% of their squared length, with each direction of k weighted by its splitting squared. Rashba's pattern makes up 22% of the spins' squared length, with the same weights.", "Spins at the conduction edge: the band's two branches lie 25 meV apart. The edge lies 0.195 Å⁻¹ from Γ, where time reversal makes them meet, and 11 meV lower than the band there. Near Γ they part by 2αk, with a linear coefficient α of 0.09 eV Å along [1 0 −2], under 0.05 along [1 0 1], and next to nothing at right angles to both. The spins point towards the point or away from it, in a radial pattern, one way where k lies roughly along [0 0 1] and the other way where it lies across that. Their component along any one axis makes up at most 80% of their squared length, with each direction of k weighted by its splitting squared. Rashba's pattern makes up 12% of the spins' squared length, with the same weights."]}, "run_times": {"this_property": ["r²SCAN single point, 2 runs (11 atoms): 11 s (36 k-points) and 29 s (144 k-points) on 4 vCPUs (Intel Xeon).", "r²SCAN single point with band energies (11 atoms, 36 k-points, bands at 84 k-points): 10 s on 16 vCPUs (Intel Xeon).", "r²SCAN single point with band energies (11 atoms, 36 k-points, bands at 20 k-points): 18 s on 4 vCPUs (Intel Xeon).", "r²SCAN+SOC single point with band energies (11 atoms, 36 k-points, with a search for the band edges over many further k-points): 81 s on 16 vCPUs (Intel Xeon).", "Together these used 28 vCPU-minutes."]}}